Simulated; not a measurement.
{"formula": "LaSc4", "space_group": "I4/m", "property": "plasma frequency and Fermi velocity", "method": {"name": "r²SCAN", "program": "The DFT code and BoltzTraP2 26.3.1", "known_error": "In our tests on 28 metals, its plasma frequencies missed the measured ones by 13% in the median and were mostly too high, most of all in the magnets Fe and FeSn, at 1.7 and 2.6 times the measured."}, "notes": ["BoltzTraP2 interpolated the bands from 5966 irreducible k-points. The sums over the Fermi surface are at 300 K, without spin–orbit coupling. The plasma frequency is Drude's, unscreened. All electrons are taken to have one mean free path λ, which isn't calculated. Correlations that make electrons heavier are left out.", "These are the figures of the magnetic order that is given, and can change much with that order."], "caution": "The crystal's structure or ground state is in some doubt; see the notes after the results.", "values": {"plasma_frequency_eV": 2.51, "rms_fermi_velocity_1e5_m_per_s": 2.09, "resistivity_times_mean_free_path_1e-16_ohm_m2": 17.3, "lowest_plasma_frequency_eV": 2.35, "highest_plasma_frequency_eV": 2.8, "resistivity_times_mean_free_path_along_best_axis_1e-16_ohm_m2": 13.8, "resistivity_times_mean_free_path_along_worst_axis_1e-16_ohm_m2": 19.8}, "structure": {"cell": {"a": 7.385, "c": 4.963}, "sites": [["La", "2a", 0, 0, 0], ["Sc", "8h", 0.1977, 0.4054, 0]], "relaxed_in": "r²SCAN", "starting_structure": "a calculated one from the Alexandria database"}, "ground_state": {"method": "r²SCAN", "program": "dft", "energy_above_hull_meV_per_atom": 117, "magnetic_order": "antiferromagnetic", "kind_of_order_is_decided_in_this_method": false}, "notes_on_the_results": {"notes": ["The plasma frequency is 2.35 eV in the ab plane and 2.80 along c, with a root mean square of 2.51. On their own k-mesh, these sums have 1.50 states per eV and atom at the Fermi level.", "The resistivity times λ is 19.8 × 10⁻¹⁶ Ω m² in the ab plane and 13.8 along c, with a harmonic mean of 17.3.", "The remaining notes are on the crystal's structure and ground state.", "The magnetic order is undecided, since the lowest states are too close to rank with confidence. DFT often gives a metal weak moments that the real one lacks, so this one's may not be real."]}, "run_times": {"this_property": ["r²SCAN single point with band energies, 19 runs (10 atoms, 320 k-points, spin-polarised): from 12 s (bands at 117 k-points) to 93 s (bands at 852 k-points) on 16 vCPUs, summing to 16 min.", "BoltzTraP2, band interpolation and Boltzmann transport, 5 runs (10 atoms): from 7 s (22 bands, 49 irreducible k-points) to 49 s (26 bands, 2,132 irreducible k-points) on 4 vCPUs (AMD EPYC), summing to 85 s.", "BoltzTraP2, band interpolation and Boltzmann transport (10 atoms, 26 bands, 5,966 irreducible k-points): 2.2 min on 32 vCPUs (AMD EPYC).", "Together these used 5.5 vCPU-hours."]}}